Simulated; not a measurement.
{"title": "NH₂* → NH* + H*, at two neighbouring atoms of a step's edge (Si–NH₂ and bare Si) on otherwise H-covered 4H-SiC(000-1) with bilayer steps", "sort": "decomposition of an adsorbed fragment", "process": "epitaxy on 4H-SiC from the vapour, or its doping, pretreatment or contamination", "equation": "NH₂* → NH* + H*", "surface": "H-covered 4H-SiC(000-1) with bilayer steps: the face that ends in C, with a strip of the top bilayer, four zigzag chains wide, that runs along ⟨11-20⟩ and repeats every eight. The slab is two atomic layers thinner between the strips. The site is at the edge that ends in atoms with one dangling bond each. At the other edge, a top atom of Si is bonded to the lower terrace, and one of C bears two H. The terraces are far narrower than an off-axis wafer's, and only one of the polytype's two sorts of bilayer is on top. Each dangling bond bears H, except at the reacting site. The site is two neighbouring atoms of a step's edge (Si and Si), of which the first bears NH₂ and the second nothing. What it costs to uncover a site isn't counted. In the equation, * marks a group on the surface.", "series": [{"series": "decomposition of an adsorbed fragment, as the face changes (reaction: NH₂* → NH* + H*; crystal: 4H-SiC; cover of the other sites: H; other atom's group: nothing)", "what_changes": "the face", "here": "(000-1) with bilayer steps, at two neighbouring atoms of a step's edge (Si–NH₂ and bare Si)"}, {"series": "decomposition of an adsorbed fragment, as the reaction changes (crystal: 4H-SiC; face: (000-1) with bilayer steps; cover of the other sites: H; site: two neighbouring atoms of a step's edge; other atom's group: nothing)", "what_changes": "the reaction", "here": "NH₂* → NH* + H*, at two neighbouring atoms of a step's edge (Si–NH₂ and bare Si)"}], "method": {"slab": "The slab has 6 atomic layers, and was built at the bulk's r²SCAN+rVV10 lattice constants. Its lowest two layers are held, as is the underside's ending of H. The top's reconstruction and cover were chosen, and weren't tested against others. For this record DFT relaxed all but the 96 held atoms of the slab's 233 (Si₈₀C₈₀H₇₂N), in a periodic cell of 12.30 by 21.30 Å at 90° (2.62 nm²) that is 20 Å high.", "dft": "Plane-wave PAW DFT in our DFT code, with a cutoff of 510 eV (around which the plane waves fade out), the single k-point (0.25, 0.25), Gaussian smearing of 0.02 eV and a dipole correction. Structures were converged on r²SCAN+rVV10's own forces, to 0.03 eV/Å unless a doubt says otherwise, by our optimiser, in which a learned potential only chooses the next point. Each energy is then a single point with a search for lower electronic states, magnetic ones included. The values in HSE06-D3(BJ), rev-vdW-DF2 and RPBE are such single points on r²SCAN+rVV10's structures, and not those methods' own minima or saddles. RPBE has no dispersion term, so can put a state that dispersion binds, as it does a large adsorbed molecule, far too high.", "search": "Paths were searched with the potential PET-MAD (PET-MAD-S 1.6, learned from r²SCAN without spin), with D3(BJ) added. From 1 choice of reacting atoms it relaxed 96 poses with the bonds half made, tried to climb from 2 of them to saddles, and drove the bonds from 10 other starts, and found 12 paths, repeats included. 2 of the lowest paths were then tried in DFT. The record gives one that runs downhill from the gas if there is one, and otherwise the lowest, preferring those without side reactions. Each saddle has a negative curvature in DFT, and was followed down on both sides. A lower path, or another reaction altogether, may exist.", "clusters": "A value “on a cluster” is the slab's in HSE06-D3(BJ), plus the named method's less HSE06-D3(BJ)'s on C5H16NSi3, which is cut from each structure around the reacting atoms, with H on its 11 cut bonds. A gas is its own cluster. Those runs are our DFT code's, all-electron and scalar-relativistic, with the functionals in x2c-TZVPPall with added diffuse functions, and with no counterpoise correction. CCSD(T) is on restricted Hartree–Fock orbitals, with a frozen core and frozen natural orbitals, in x2c-TZVPPall, and MP2 adds the step to x2c-QZVPPall with diffuse functions, without extrapolating. Whatever the cluster leaves out, such as most of a molecule's binding by dispersion, stays the hybrid's. As a test of the cut, the change from r²SCAN+rVV10 to HSE06-D3(BJ) in the barrier differs by 0.03 eV between cluster and slab, or 2% of that value.", "zero_point_terms": "They are harmonic, from the vibrations of 10 atoms at and around the reacting bonds, with all the others held. Each is for r²SCAN+rVV10's own states, and needn't suit a method whose value is between others.", "warnings": "The optimiser's points go through the program's interface for dynamics, which can warn of a trajectory's energy whenever the search jumps to an unrelated structure. A real change of electronic state at a given structure shows against its single point, and is then listed as a doubt."}, "known_errors": ["This sort of step missed our check against measurements. Against a barrier that we estimated from the measured lifetime of SiH₃ on Si(001) and an assumed prefactor, with zero-point terms added and the lowest of our mechanisms, r²SCAN+rVV10 was 0.34 eV too low (36% of its size). On the same structures the error was 0.34 eV (37%) in HSE06-D3(BJ), 0.53 eV (56%) in rev-vdW-DF2, 0.40 eV (43%) in RPBE.", "In 94 random steps of this kind, a second search with two to four times the tries found a path more than 0.1 eV lower, or one with no barrier, in 6, where barriers averaged 1.0 eV. Six slower ones hadn't ended, and neither search can find a mechanism that wasn't among its routes.", "On our structures, mostly of non-metals, VASP's single points repeated 133 of r²SCAN+rVV10's barriers to 0.008 eV on average (1% of their mean size), and 159 reaction energies to 0.012 eV (1%). A finer k-mesh moved such values by under 0.01 eV on average (under 1%), and by 0.17 eV at most.", "Energies are electronic ones, extrapolated to no smearing, with no zero-point, thermal or entropy terms and no spin–orbit coupling. They hold for this slab and coverage, and the slab's size wasn't varied for this case."], "reacting_bonds": {"site_and_mechanism": "the group's H moves to a surface Si atom that is two bonds from its site", "bonds_to_form": ["H232–Si18"], "bonds_to_break": ["N231–H232"]}, "outcome": "One saddle was found on the path.", "values": [{"quantity": "barrier", "definition": "The energy of the saddle less that of the surface before the step.", "eV": {"r²SCAN+rVV10": 1.74, "CCSD(T) on a cluster": 1.89, "HSE06-D3(BJ)": 1.81, "rev-vdW-DF2": 1.62, "RPBE": 1.65, "ωB97M-V on a cluster": 1.84}, "agreement": "The slab's 3 methods with dispersion span 0.19 eV, or 11% of r²SCAN+rVV10's value.", "zero_point_term_to_add_eV": {"r²SCAN+rVV10": -0.17}}, {"quantity": "reverse barrier", "definition": "The energy of the saddle less that of the path's end.", "eV": {"r²SCAN+rVV10": 0.81, "CCSD(T) on a cluster": 0.97, "HSE06-D3(BJ)": 0.83, "rev-vdW-DF2": 0.62, "RPBE": 0.68, "ωB97M-V on a cluster": 0.98}, "agreement": "The slab's 3 methods with dispersion span 0.21 eV, or 26% of r²SCAN+rVV10's value.", "zero_point_term_to_add_eV": {"r²SCAN+rVV10": -0.05}}, {"quantity": "reaction energy", "definition": "The energy of the path's end less that of the surface before the step. It's negative where the step releases energy. The product is the minimum in which this path ends, and may not be the lowest.", "eV": {"r²SCAN+rVV10": 0.94, "CCSD(T) on a cluster": 0.92, "HSE06-D3(BJ)": 0.98, "rev-vdW-DF2": 0.99, "RPBE": 0.97, "ωB97M-V on a cluster": 0.86}, "agreement": "The slab's 3 methods with dispersion agree on the sign, and span 0.05 eV, or 5% of r²SCAN+rVV10's value. RPBE, without dispersion, has the same sign as r²SCAN+rVV10.", "zero_point_term_to_add_eV": {"r²SCAN+rVV10": -0.12}}], "rate_constants": {"about": "log₁₀ of rates in s⁻¹ over one saddle at one site, by harmonic transition-state theory. Each takes its method's energies, and r²SCAN+rVV10's quantum vibrations of the atoms that the zero-point terms cover, with those under 50 cm⁻¹ raised to that. The spread is that of the methods with dispersion. It isn't the whole error, since tunnelling, other paths, anharmonic motion and the other atoms' entropy are left out. None is given where a barrier is too low for the theory, or from a molecule that the method binds by under 3kT. They haven't been checked against measurements, and aren't rates of growth or etching.", "tables": [{"of": "From the surface before the step over the saddle.", "rates": [{"celsius": 1100, "log10_per_second": {"r²SCAN+rVV10": 6.8, "CCSD(T) on a cluster": 6.3, "HSE06-D3(BJ)": 6.6, "rev-vdW-DF2": 7.3, "RPBE": 7.2, "ωB97M-V on a cluster": 6.5}, "spread_in_decades": 1.0}, {"celsius": 1350, "log10_per_second": {"r²SCAN+rVV10": 7.8, "CCSD(T) on a cluster": 7.3, "HSE06-D3(BJ)": 7.5, "rev-vdW-DF2": 8.2, "RPBE": 8.0, "ωB97M-V on a cluster": 7.5}, "spread_in_decades": 0.9}, {"celsius": 1600, "log10_per_second": {"r²SCAN+rVV10": 8.5, "CCSD(T) on a cluster": 8.0, "HSE06-D3(BJ)": 8.3, "rev-vdW-DF2": 8.8, "RPBE": 8.7, "ωB97M-V on a cluster": 8.2}, "spread_in_decades": 0.8}]}, {"of": "Backwards from the path's end over the saddle.", "rates": [{"celsius": 1100, "log10_per_second": {"r²SCAN+rVV10": 9.9, "CCSD(T) on a cluster": 9.3, "HSE06-D3(BJ)": 9.8, "rev-vdW-DF2": 10.6, "RPBE": 10.4, "ωB97M-V on a cluster": 9.2}, "spread_in_decades": 1.4}, {"celsius": 1350, "log10_per_second": {"r²SCAN+rVV10": 10.3, "CCSD(T) on a cluster": 9.8, "HSE06-D3(BJ)": 10.3, "rev-vdW-DF2": 10.9, "RPBE": 10.7, "ωB97M-V on a cluster": 9.8}, "spread_in_decades": 1.1}, {"celsius": 1600, "log10_per_second": {"r²SCAN+rVV10": 10.7, "CCSD(T) on a cluster": 10.2, "HSE06-D3(BJ)": 10.6, "rev-vdW-DF2": 11.2, "RPBE": 11.0, "ωB97M-V on a cluster": 10.2}, "spread_in_decades": 1.0}]}]}, "states": {"about": "All of these are r²SCAN+rVV10's, unless a key names another method. An atom's number is its place in the cell, and a bonded neighbour is any atom within about 1.3 times the sum of the covalent radii, which at a saddle can be a mere contact. Energies count from the surface before the step, with any arriving gas far away. An imaginary wavenumber is from DFT's curvature along a direction that the optimiser's model gave, so its size is a lower limit. Stiff vibrations are the harmonic ones above 1300 cm⁻¹, of the atoms around the reacting bonds alone. Atoms' moments are Hirshfeld's. A slab's gap and edges are those of the whole thin slab at its k-points, surface states and underside included, so they aren't the material's own. Those points omit Γ, so they can overstate even the slab's gap, and serve only to compare states. The dipole is the whole cell's, and is positive where its positive end is on top.", "in_order": [{"state": "the surface before the step", "is": "a minimum", "energy_eV": 0.0, "lengths_Å": {"H232–Si18": 3.2, "N231–H232": 1.01}, "stiff_vibrations_per_cm": [1555, 3016, 3017, 3566, 3664], "bonded_neighbours_Å": {"Si18": "C2 1.87, C1 1.87, C46 1.88", "N231": "H233 1.01, H232 1.01, Si19 1.72", "H232": "N231 1.01"}, "bader_charges_e": {"Si18": 2.14, "N231": -1.57, "H232": 0.38}, "moments_muB": {"cell": 1.0, "Si18": 0.57}, "gap_eV": {"r²SCAN+rVV10": 1.84, "HSE06-D3(BJ)": 2.28}, "band_edges_from_the_vacuum_eV": {"r²SCAN+rVV10": {"highest_filled": -3.78, "lowest_empty": -1.93}, "HSE06-D3(BJ)": {"highest_filled": -4.07, "lowest_empty": -1.79}}, "dipole_e_Å": 2.5}, {"state": "the path's start", "is": "a minimum", "energy_eV": 0.0, "lengths_Å": {"H232–Si18": 3.19, "N231–H232": 1.01}}, {"state": "the saddle", "is": "a saddle", "energy_eV": 1.74, "lengths_Å": {"H232–Si18": 1.69, "N231–H232": 1.62}, "angles_deg": {"N231–H232–Si18": 128}, "imaginary_wavenumber_per_cm": 1396, "stiff_vibrations_per_cm": [1413, 3012, 3017, 3504], "bonded_neighbours_Å": {"Si18": "H232 1.69, C2 1.85, C46 1.88, C1 1.88", "N231": "H233 1.02, Si19 1.75", "H232": "Si18 1.69"}, "bader_charges_e": {"Si18": 2.65, "N231": -1.36, "H232": -0.35}, "moments_muB": {"cell": 1.0, "N231": 0.49, "Si18": 0.19}, "gap_eV": {"r²SCAN+rVV10": 1.37, "HSE06-D3(BJ)": 2.09}, "dipole_e_Å": 2.32}, {"state": "the path's end", "is": "a minimum", "energy_eV": 0.94, "lengths_Å": {"H232–Si18": 1.5, "N231–H232": 3.11}, "stiff_vibrations_per_cm": [2137, 3007, 3014, 3497], "bonded_neighbours_Å": {"Si18": "H232 1.50, C1 1.87, C2 1.87, C46 1.88", "N231": "H233 1.02, Si19 1.75", "H232": "Si18 1.50"}, "bader_charges_e": {"Si18": 2.88, "N231": -1.23, "H232": -0.71}, "moments_muB": {"cell": 1.0, "N231": 0.77}, "gap_eV": {"r²SCAN+rVV10": 1.15, "HSE06-D3(BJ)": 2.0}, "dipole_e_Å": 2.3}]}, "structures": {"about": "Positions in Å of the reacting groups and the atoms that hold them, with the vacuum along +z. The slab is periodic in its plane, so two bonded atoms may be printed a cell apart. The minima and saddles are r²SCAN+rVV10's.", "the path's start": "C1 1.53 9.73 13.13; C2 4.61 9.75 13.13; Si18 3.07 8.88 12.50; Si19 6.15 8.87 12.58; C46 3.07 8.88 10.62; N231 6.14 7.38 13.45; H232 5.29 6.86 13.60; H233 6.96 6.81 13.57", "the saddle": "C1 1.57 9.68 13.14; C2 4.62 9.89 13.11; Si18 3.17 8.92 12.52; Si19 6.07 8.88 12.56; C46 3.09 8.87 10.64; N231 5.59 7.43 13.40; H232 4.00 7.57 13.10; H233 5.85 6.51 13.05", "the path's end": "C1 1.54 9.74 13.12; C2 4.61 9.74 13.12; Si18 3.07 8.87 12.51; Si19 6.15 8.87 12.54; C46 3.07 8.87 10.63; N231 6.15 7.38 13.45; H232 3.07 7.47 13.03; H233 6.18 6.49 12.96"}, "run_times": ["relaxations with the learned potential PET-MAD and D3(BJ) (233 atoms): 79 s on 8 vCPUs (AMD EPYC).", "search for the step's paths with the learned potential PET-MAD and D3(BJ) (233 atoms): 1,353 s on 16 vCPUs (AMD EPYC).", "r²SCAN+rVV10 relaxation in our DFT code, with the learned potential PET-MAD choosing the steps (233 atoms): 614 s on 16 vCPUs (AMD EPYC).", "r²SCAN+rVV10 single point in our DFT code, with a search for lower electronic states, 4 runs (233 atoms): 244 to 384 s each on 16 vCPUs (AMD EPYC).", "r²SCAN+rVV10 search for saddles and their ends in our DFT code, with the learned potential PET-MAD choosing the steps (233 atoms): 2,952 s on 16 vCPUs (AMD EPYC).", "rev-vdW-DF2 single point in our DFT code, with a search for lower electronic states (233 atoms): 177 s on 16 vCPUs (AMD EPYC).", "RPBE single point in our DFT code, with a search for lower electronic states (233 atoms): 151 s on 16 vCPUs (AMD EPYC).", "HSE06-D3(BJ) single point in our DFT code, with a search for lower electronic states (233 atoms): 30 s on one H200.", "rev-vdW-DF2 single points on 2 structures in our DFT code, with a search for lower electronic states (233 atoms): 483 s on 16 vCPUs (AMD EPYC).", "RPBE single points on 2 structures in our DFT code, with a search for lower electronic states (233 atoms): 298 s on 16 vCPUs (AMD EPYC).", "HSE06-D3(BJ) single points on 2 structures in our DFT code, with a search for lower electronic states (233 atoms): 43 s on one H200.", "r²SCAN+rVV10 force constants by finite differences in our DFT code, 3 runs (233 atoms): 2,573 to 3,272 s each on 16 vCPUs (AMD EPYC).", "single points of a molecule or a capped cluster in HSE06-D3(BJ), ωB97M-V, r²SCAN+rVV10, in a triple-zeta basis, in our DFT code, 3 runs (25 atoms): 28 to 70 s each on 8 vCPUs (AMD EPYC).", "CCSD(T) of a molecule or a capped cluster in a triple-zeta basis, with MP2 in a quadruple-zeta one, in our DFT code, 3 runs (25 atoms): 1,208 to 2,856 s each on 16 vCPUs (AMD EPYC, Intel Xeon)."]}